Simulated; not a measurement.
{"formula": "Ba2MgNbO6", "space_group": "Fm-3m", "property": "plasma frequency and Fermi velocity", "method": {"name": "r²SCAN", "program": "The DFT code and BoltzTraP2 26.3.1", "known_error": "In our tests on 28 metals, its plasma frequencies missed the measured ones by 13% in the median and were mostly too high, most of all in the magnets Fe and FeSn, at 1.7 and 2.6 times the measured."}, "notes": ["BoltzTraP2 interpolated the bands from 364 irreducible k-points. The sums over the Fermi surface are at 300 K, without spin–orbit coupling. The plasma frequency is Drude's, unscreened. All electrons are taken to have one mean free path λ, which isn't calculated. Correlations that make electrons heavier are left out.", "These are the figures of the magnetic order that is given, and can change much with that order.", "The remaining notes are on the crystal's structure and ground state.", "r²SCAN can give a metal moments that are too large, or that the real one lacks, and can choose the wrong order."], "caution": "The crystal's structure or ground state is in some doubt; see the notes after the results.", "structure": {"cell": {"a": 8.198}, "sites": [["Ba", "8c", 0.25, 0.25, 0.25], ["Mg", "4a", 0, 0, 0], ["Nb", "4b", 0.5, 0.5, 0.5], ["O", "24e", 0.257, 0, 0]], "relaxed_in": "r²SCAN", "starting_structure": "a calculated one from the Alexandria database"}, "values": {"plasma_frequency_eV": 1.79, "rms_fermi_velocity_1e5_m_per_s": 1.93, "resistivity_times_mean_free_path_1e-16_ohm_m2": 30.6, "spin_polarisation_of_current_percent": -100}, "ground_state": {"method": "r²SCAN", "program": "dft", "energy_above_hull_meV_per_atom": 81, "magnetic_order": "ferromagnetic"}, "notes_on_the_results": {"notes": ["The mean plasma frequency is 0.02 eV for the majority spin and 1.79 eV for the minority spin, which add in squares. In these sums the two spins have 0.00 and 0.45 states per eV and atom. With one relaxation time, the current's spin polarisation is 100%, in favour of the minority spin.", "The remaining notes are on the crystal's structure and ground state.", "The crystal's carriers and moments are those of holes in its anions' p bands. A functional without exact exchange spreads such holes too far, and so can a hybrid on the same symmetric structure. A real crystal would probably trap them, on single anions or in bonds between two, and not be a magnetic metal."]}, "run_times": {"this_property": ["r²SCAN single point with band energies (10 atoms, 9×9×9 k-mesh, bands at 29 k-points, spin-polarised): 15 s on 4 vCPUs (AMD EPYC).", "r²SCAN single point with band energies, 6 runs (10 atoms, 9×9×9 k-mesh, spin-polarised): from 10 s (bands at 72 k-points) to 42 s (bands at 145 k-points) on 16 vCPUs (AMD EPYC), summing to 2.1 min.", "BoltzTraP2, band interpolation and Boltzmann transport, 4 runs (10 atoms, 12 bands): from 6 s (29 irreducible k-points) to 11 s (364 irreducible k-points) on 4 vCPUs (AMD EPYC), summing to 30 s.", "Together these used 37 vCPU-minutes."]}}